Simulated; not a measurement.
{"formula": "LaRh6Ge4", "space_group": "P-6m2", "property": "orbital make-up of the electronic states", "method": {"name": "r²SCAN, with Löwdin's projections of the states", "program": "our DFT code", "known_error": "In our tests on 61 crystals, our DFT code and VASP agreed within 0.05 eV on a centre and 1 point on a share nine times in ten, but another choice of orbitals often changes a share by 10 to 60% of itself, and typically moves a centre by 0.1 eV, or by 0.3 for an early metal's d and 0.7 for a metal's p."}, "notes": ["Our DFT code projects the states on free atoms' orbitals, made orthogonal by Löwdin's method, and our own script averages over energy, so counts and shares are approximate.", "A shell's centre is the mean energy of the middle 80% of its filled states, over all its element's atoms, and its marks are the means around their 10% and 90% points. Its count includes its share of the bonds, so a formally empty shell has one too.", "Energies are from the Fermi level, and states are counted down to −12 eV, or −17 for La 5d, Ge 4s and Ge 4p. A shell may have gaps between its marks, so its centre is a mean and needn't be a level. Weight in a distant band can pull a mark far out, and the centre too.", "Densities of states are of both spins, and are converged to about 5%, except beside narrow peaks and in dips. Those at the Fermi level are averaged over about 0.1 eV, so beside a steep edge they take in its tail.", "The rest of the states lies in shells that aren't named, such as most elements' outer s, or in no orbital, as between the atoms. Most metals' empty p shells aren't projected on, so their neighbours' counts and shares take in part of that weight.", "The d shell of La is wide enough to take in part of the neighbours' states, so its weight in the filled states and at the Fermi level can be too high.", "The f shell of La is empty in the free atom, so its count is mixed in from other states, and its weight in the filled states and at the Fermi level depends much on the projection."], "structure": {"cell": {"a": 7.175, "c": 3.883}, "sites": [["La", "1a", 0, 0, 0], ["Rh", "3j", 0.5329, 0.4671, 0], ["Rh", "3k", 0.2013, 0.7987, 0.5], ["Ge", "1c", "1/3", "2/3", 0], ["Ge", "3k", 0.7999, 0.2001, 0.5]], "relaxed_in": "r²SCAN", "starting_structure": "a calculated one from the Materials Project"}, "values": {"filled_shells": {"La 5d": {"electrons_per_atom": 2.1, "centre_eV": -3.0, "lower_mark_eV": -7.9, "upper_mark_eV": -0.7}, "La 4f": {"electrons_per_atom": 0.2, "centre_eV": -1.91, "lower_mark_eV": -4.9, "upper_mark_eV": -0.5}, "Rh 4d": {"electrons_per_atom": 8.4, "centre_eV": -2.63, "lower_mark_eV": -4.9, "upper_mark_eV": -1.0}, "Ge 4s": {"electrons_per_atom": 1.3, "centre_eV": -9.38, "lower_mark_eV": -11.1, "upper_mark_eV": -4.4}, "Ge 4p": {"electrons_per_atom": 2.6, "centre_eV": -4.06, "lower_mark_eV": -6.6, "upper_mark_eV": -1.3}}, "states_at_the_fermi_level_per_eV_per_atom": 0.34, "mean_states_per_eV_per_atom_in_ranges_from_the_fermi_level": {"−1.5 to 0 eV": 0.88, "−0.3 to 0 eV": 0.41, "0 to 0.3 eV": 0.31, "0 to 1.5 eV": 0.37}, "shares_at_the_fermi_level_percent": {"Rh 4d": 66, "Ge 4p": 15, "La 5d": 8, "Ge 4s": 5, "La 4f": 1, "the rest": 5}, "states_at_the_fermi_level_per_eV_per_atom_of_its_element": {"La 5d": 0.32, "La 4f": 0.044, "Rh 4d": 0.42, "Ge 4s": 0.045, "Ge 4p": 0.14}}, "ground_state": {"method": "r²SCAN", "program": "our DFT code", "energy_above_hull_meV_per_atom": 0, "magnetic_order": "none"}, "notes_on_the_results": {"notes": ["Within 1.5 eV of the Fermi level the density of states, per eV and atom and averaged over about 0.1 eV, is highest (1.67) at −1.40 eV. Within 1.5 eV of the Fermi level it is lowest (0.25) at +1.35 eV."]}, "run_times": {"this_property": ["Our DFT code, r²SCAN single point with density of states (11 atoms, 324 k-points, 2,057-point k-mesh for the density of states): 19 s on 16 vCPUs (AMD EPYC)."]}}